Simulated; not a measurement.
{"formula": "BiMgCo3O8", "space_group": "R-3m", "property": "relaxed structure and formation energy", "method": {"name": "r²SCAN+U (U = 2.3 eV on Co)", "program": "dft", "known_error": "On oxides and halides with a U in our tests, it missed measured formation enthalpies by 0.03 eV per atom and volumes by 1% on average. Its competing phases and elements may have used any of our builds. Put on one zero, their energies agreed within 0.13 meV per atom in nine of ten, but about one magnetic run in fifty ended in another state."}, "notes": ["A learned potential took the relaxation's first steps, and DFT finished it. No distortion of lower symmetry was looked for, except any that an order of spins or orbitals brings, so the crystal may be unstable against one.", "The values with spin–orbit coupling rest on a further run, with no atom moved. All the others leave it out. In our tests on four compounds of Pb, formation energies lay 0.12 eV per atom below measured enthalpies on average without the coupling, and 0.03 below with it.", "The hull is built from a list of measured and predicted phases of these elements, in the same method. Most of those were relaxed by a learned potential and then loosely by DFT, which in a few left the potential's cell as it was.", "The energies of the metals with a U, and of O₂, F₂ and Cl₂, each have a shift that is fitted to measured formation enthalpies.", "A label such as O1 counts that element's sites, in the structure's order.", "The formation energy is relative to rhombohedral Bi, hcp Mg, Co's fitted energy and O₂'s fitted energy.", "In a compound of low-spin Fe, Co or Ni without moments, the gap in r²SCAN+U can be too wide as well as too narrow."], "caution": "Some of these results are doubtful; see the notes after them.", "structure": {"cell": {"a": 5.706, "c": 15.498}, "sites": [["Bi", "3a", 0, 0, 0], ["Mg", "3b", 0, 0, 0.5], ["Co", "9d", 0.5, 0, 0.5], ["O", "6c", 0, 0, 0.229], ["O", "18h", 0.1552, 0.8448, 0.0993]], "relaxed_in": "r²SCAN+U (U = 2.3 eV on Co)", "before_relaxation": {"source": "a calculated one from the Materials Project", "space_group": "R-3m", "cell": {"a": 5.79, "c": 16.837}, "sites": [["Bi", "3a", 0, 0, 0], ["Mg", "3b", 0, 0, 0.5], ["Co", "9d", 0.5, 0, 0.5], ["O", "6c", 0, 0, 0.2231], ["O", "18h", 0.1564, 0.8436, 0.1061]]}}, "values": {"formation_energy_eV_per_atom": -1.384, "energy_above_hull_meV_per_atom": 86, "band_gap_eV": 0.29, "gap_is_direct": false, "least_direct_gap_eV": 0.77, "density_g_per_cm3": 6.13, "volume_Å3_per_atom": 11.2, "magnetic_order": "none", "list_of_orders": [{"order": "no moments", "energy_meV_per_magnetic_atom": 0}, {"order": "parallel spins (3.0 μB on Co)", "energy_meV_per_magnetic_atom": 1153}], "formation_energy_with_spin_orbit_eV_per_atom": -1.347, "band_gap_with_spin_orbit_eV": 0.3, "least_direct_gap_with_spin_orbit_eV": 0.77, "dimensions_of_bonding": 3, "is_polar": false, "nearest_neighbours_Å": {"Co–O": 1.9, "Mg–O": 2.05, "Bi–O": 2.17}, "neighbours": {"Bi": "6 O at 2.17 Å [BiO₆ octahedron, angles 75 to 105°]", "Mg": "6 O at 2.05 Å [MgO₆ octahedron, angles 84 to 96°]", "Co": "6 O (4 at 1.90 and 2 at 1.91 Å) [CoO₆ octahedron, angles 83 to 97°]", "O1": "3 Co at 1.91 Å", "O2": "2 Co at 1.90 Å, 1 Mg at 2.05 Å and 1 Bi at 2.17 Å"}, "shortest_distances_of_other_pairs_Å": {"Mg–Co": 2.85, "Co–Co": 2.85, "Bi–Co": 3.06}, "lowest_mixture_of_other_formulas": [{"formula": "MgCo2O4", "space_group": "Fd-3m", "share_of_atoms": 0.538, "formation_energy_eV_per_atom": -1.78, "structure_is_from": "the Materials Project"}, {"formula": "BiO2", "space_group": "C2/c", "share_of_atoms": 0.231, "formation_energy_eV_per_atom": -1.199, "structure_is_from": "the Materials Project"}, {"formula": "Co3O4", "space_group": "Fd-3m", "share_of_atoms": 0.179, "formation_energy_eV_per_atom": -1.309, "structure_is_from": "the Materials Project"}, {"formula": "O2", "share_of_atoms": 0.051}], "energy_above_that_mixture_meV_per_atom": 86}, "notes_on_the_results": {"notes": ["With a gap as narrow as this crystal's, r²SCAN+U can put the wrong valley lowest, as it does in Ge.", "Through its 6 O, Bi shares edges with 6 Co, and corners with 6 Mg. Through its 6 O, Mg shares edges with 6 Co, and corners with 6 Bi. Through its 6 O, Co shares edges with 2 Bi, 2 Mg and 4 Co.", "Learned potentials relaxed some other structures of this formula and put them higher, and DFT didn't calculate them, so one may still be lower.", "This is the lowest state found from seven collinear starts. The list's distances and energies, per Co, are from rougher runs with fewer k-points, on the structure relaxed from parallel spins. With the two compared states relaxed and with the full k-points, this state lies 670 meV per Co below parallel spins.", "Occupations of the d shells' natural orbitals, out of 1 for each spin, with U = 2.3 eV on Co: Co, 0.99 × 2, 0.95, 0.38, 0.33 in both spins.", "A run that starts from free atoms' orbitals, with high parallel spins, ends instead in a metal with moments of 2.6 μB. That lies 231 meV per atom above the lowest state that a search of the orbitals finds, with both on a starting guess that a learned potential had relaxed and DFT hadn't.", "The band gap is indirect, from a point near k = (0, 0.56, 0.47) to Γ. The least direct gap lies at Γ. Here k is in the reciprocal axes of the conventional cell.", "Spin–orbit coupling changes the gap by at most a third, and on average narrows the direct gaps by under a third of the least one, so the bands are taken not to be inverted by it."]}, "run_times": {"relaxation_and_ground_state": ["The learned potential PET-OMat, first guess at the structure, which DFT may not use (13 atoms): 9 s on 4 vCPUs (Intel Xeon).", "r²SCAN+U single point, 18 runs (13 atoms): from 6 s (5×5×5 k-mesh, light settings) to 49 s (4×4×4 k-mesh, spin-polarised) on 4 vCPUs (AMD EPYC), summing to 6.0 min.", "r²SCAN+U single point, 4 runs (spin-polarised, light settings): from 9 s (26 atoms, 98 k-points) to 22 s (26 atoms, 100 k-points) on 16 vCPUs (AMD EPYC), summing to 61 s.", "r²SCAN+U search for the lowest filling of the orbitals, 2 runs (13 atoms, 16 k-points, spin-polarised, light settings): 2.1 min each on 4 vCPUs (AMD EPYC).", "r²SCAN+U relaxation, 3 runs (13 atoms, spin-polarised): from 17 s (245 k-points, 8 steps) to 22 s (320 k-points, 7 steps) on 16 vCPUs (AMD EPYC), summing to 60 s.", "r²SCAN+U relaxation (13 atoms, 5×5×5 k-mesh, 2 steps): 11 s on 4 vCPUs (AMD EPYC).", "r²SCAN+U single point with band energies (13 atoms, 320 k-points, bands at 94 k-points): 8 s on 16 vCPUs (AMD EPYC).", "r²SCAN+U single point with band energies, 2 runs (13 atoms, 320 k-points): 11 s (bands at 20 k-points) and 11 s (bands at 11 k-points) on 4 vCPUs (AMD EPYC).", "r²SCAN+U+SOC single point with band energies, 2 runs (13 atoms, 108 k-points): 9 s (bands at 10 k-points) and 10 s (with a search for the band edges over many further k-points) on 16 vCPUs (AMD EPYC).", "Together these used 83 vCPU-minutes."]}}